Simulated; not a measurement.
{"formula": "CaMn2(P2O7)2", "space_group": "P1", "property": "Bader charges", "method": {"name": "r²SCAN+U (U = 1.7 eV on Mn), with Bader's analysis of the density", "program": "our DFT code", "known_error": "In our tests on over 100 crystals, our DFT code's and VASP's mean charges of an element differed by 0.01 e in the median, and by about 0.3 e at most, in perchlorates, where our DFT code's match a calculation with all the electrons."}, "notes": ["Sites are numbered by element in the order of the structure's list, and are given only where an element's atoms differ by 0.05 e or more.", "A Bader charge is not an oxidation state: in a salt it's usually smaller, and in an alloy it also counts how the atoms share the space.", "Our own script averages the atoms' charges, and gives any maximum of the density on a bond between two like atoms of a non-metal or metalloid to those atoms.", "The remaining notes are on the crystal's structure and ground state.", "In our tests on oxides, the gap in r²SCAN with a U missed measured ones by 0.5 eV on average, and was about as often too wide as too narrow.", "r²SCAN+U can choose the wrong magnetic order, or give one to a crystal that really has none."], "structure": {"cell": {"a": 6.196, "b": 6.195, "c": 7.379, "alpha": 88.66, "beta": 65.09, "gamma": 82.62}, "sites": [["Ca", "1a", -0.0045, 0.0103, 0.0058], ["Mn", "1a", 0.2689, 0.4825, 0.1662], ["Mn", "1a", 0.591, 0.1831, 0.6934], ["P", "1a", 0.1314, 0.2227, 0.5827], ["P", "1a", 0.3763, 0.9732, 0.1918], ["P", "1a", 0.4753, 0.6935, 0.6807], ["P", "1a", 0.719, 0.4515, 0.2829], ["O", "1a", 0.1263, 0.4253, 0.4704], ["O", "1a", 0.2119, 0.7594, 0.7669], ["O", "1a", 0.2372, 0.7971, 0.1652], ["O", "1a", 0.265, 0.0243, 0.425], ["O", "1a", 0.2658, 0.2171, 0.717], ["O", "1a", 0.2989, 0.1729, 0.0912], ["O", "1a", 0.5457, 0.4856, 0.773], ["O", "1a", 0.568, 0.6361, 0.4466], ["O", "1a", 0.5873, 0.4378, 0.1497], ["O", "1a", 0.6197, 0.8733, 0.6885], ["O", "1a", 0.6377, 0.9122, 0.116], ["O", "1a", 0.7423, 0.2365, 0.3805], ["O", "1a", 0.8871, 0.1578, 0.7249], ["O", "1a", 0.9655, 0.5189, 0.1511]], "relaxed_in": "r²SCAN+U (U = 1.7 eV on Mn)", "starting_structure": "a calculated one from the Materials Project"}, "values": {"mean_charges_e": {"Ca": 1.68, "Mn": 1.95, "P": 3.89, "O": -1.51}, "charges_of_unlike_sites_e": {"O1": -1.52, "O2": -1.53, "O3": -1.49, "O4": -1.61, "O5": -1.48, "O6": -1.5, "O7": -1.46, "O8": -1.62, "O9": -1.46, "O10": -1.45, "O11": -1.54, "O12": -1.55, "O13": -1.46, "O14": -1.45}, "mean_basin_volumes_Å3": {"Ca": 12.4, "Mn": 8.4, "P": 2.8, "O": 15.1}}, "ground_state": {"method": "r²SCAN+U", "program": "our DFT code", "energy_above_hull_meV_per_atom": 27, "magnetic_order": "ferrimagnetic"}, "notes_on_the_results": {"notes": ["The remaining notes are on the crystal's structure and ground state.", "Its opposed Mn moments are equal, as in an antiferromagnet, and it counts as ferrimagnetic only because no symmetry relates their sites."]}, "run_times": {"this_property": ["Our DFT code, r²SCAN+U single point with Bader charges (21 atoms, 168 k-points, spin-polarised): 89 s on 16 vCPUs (AMD EPYC)."]}}